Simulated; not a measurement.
{"formula": "(NH4)2ReCl6", "space_group": "Fm-3m", "property": "magnetic ground state among collinear orders", "method": {"name": "r²SCAN+rVV10", "program": "dft", "known_error": "On insulators without a U in our tests, it told rightly whether a magnet has a net moment or is an antiferromagnet in 124 of 135, missed measured ordered moments by 0.4 μB on average, and gave an order to 9 of 22 that really have none. Its competing phases and elements may have used any of our builds. Put on one zero, their energies agreed within 0.13 meV per atom in nine of ten, but about one magnetic run in fifty ended in another state."}, "notes": ["The moments are spins alone, and a site's is that within a sphere whose radius is about 0.4 of its atom's shortest bond. That holds only a third to three quarters of a 4d or 5d ion's spin.", "The values with spin–orbit coupling rest on a further run, with no atom moved and the spins started along c. All the others leave it out.", "Without a U, the gap in r²SCAN+rVV10 of a compound with moments on an open d shell can be several times too narrow.", "The magnetic orders were compared without spin–orbit coupling, which is strong on Re, and can change which is lowest."], "caution": "Some of these results are doubtful; see the notes after them.", "values": {"magnetic_order": "antiferromagnetic", "kind_of_order_is_decided_in_this_method": true, "net_moment_μB_per_formula_unit": 0.0, "site_moments_μB": {"Re": [1.81, -1.81], "Cl": [0.05, -0.05]}, "with_spin_orbit": {"sizes_of_spin_moments_μB": {"Re": 1.78}}, "without_it_on_the_same_k_points": {"sizes_of_spin_moments_μB": {"Re": 1.82}}, "list_of_orders": [{"order": "the ground state's order (spins opposed in 2/3 of the Re–Re pairs at 6.92 Å)", "energy_meV_per_magnetic_atom": -17.3}, {"order": "spins opposed in half of the Re–Re pairs at 6.92 Å", "energy_meV_per_magnetic_atom": -13.1}, {"order": "parallel spins", "energy_meV_per_magnetic_atom": 0}, {"order": "no moments", "energy_meV_per_magnetic_atom": 1348}]}, "structure": {"cell": {"a": 9.774}, "sites": [["N", "8c", 0.25, 0.25, 0.25], ["H", "32f", 0.3106, 0.3106, 0.3106], ["Re", "4a", 0, 0, 0], ["Cl", "24e", 0.2416, 0, 0]], "relaxed_in": "r²SCAN+rVV10", "starting_structure": "a calculated one from the Materials Project"}, "ground_state": {"method": "r²SCAN+rVV10", "program": "dft", "energy_above_hull_meV_per_atom": 0}, "notes_on_the_results": {"notes": ["By their coarse meshes of k-points, the list's energies can be several meV off.", "Spins are opposed in 2/3 of the Re–Re pairs at 6.91 Å and in none at 9.77 Å. The spins form alternating (100) layers, 4.9 Å apart. With its spins parallel, the net moment is 3.00 μB per formula unit, which counts the spin outside the spheres too.", "This is the lowest state found from four collinear starts. The list's distances and energies, per Re, are from rougher runs with fewer k-points, on the structure relaxed from parallel spins. With the two compared states relaxed and with the full k-points, this state lies 17.4 meV per Re below parallel spins. In the list, the state at +1348 is a metal."]}}